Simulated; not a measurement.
{"formula": "Li2NpPuS4", "space_group": "P2/m", "property": "Bader charges", "method": {"name": "r²SCAN, with Bader's analysis of the density", "program": "our DFT code", "known_error": "In our tests on over 100 crystals, our DFT code's and VASP's mean charges of an element differed by 0.01 e in the median, and by about 0.3 e at most, in perchlorates, where our DFT code's match a calculation with all the electrons."}, "notes": ["A Bader charge is not an oxidation state: in a salt it's usually smaller, and in an alloy it also counts how the atoms share the space.", "Our own script averages the atoms' charges, and gives any maximum of the density on a bond between two like atoms of a non-metal or metalloid to those atoms.", "The values leave out spin–orbit coupling.", "The remaining notes are on the crystal's structure and ground state.", "A partly filled 5f shell has several states in r²SCAN, and a calculation can end in one that is up to 0.1 eV per atom above the lowest, with another gap and another ranking of the magnetic orders.", "The ground state's moments on neptunium and plutonium are the spins alone, without the orbital moments that spin–orbit coupling brings. The real moments on neptunium and plutonium, and their order, may be quite different, or they may vanish.", "r²SCAN puts the filled 5f levels of neptunium and plutonium too high and the empty ones too low, so the real gap may be much wider than r²SCAN's.", "The ground state's two gaps alone don't show whether spin–orbit coupling has inverted the bands.", "With spin–orbit coupling a gap in r²SCAN is usually too narrow, unless the bands are inverted, so it needn't be nearer the real one than the gap without.", "r²SCAN can choose the wrong magnetic order, or give one to a crystal that really has none."], "caution": "The crystal's structure or ground state is in some doubt; see the notes after the results.", "values": {"mean_charges_e": {"Li": 0.91, "Np": 1.87, "Pu": 1.78, "S": -1.37}, "mean_basin_volumes_Å3": {"Li": 4.1, "Np": 20.4, "Pu": 20.2, "S": 31.0}}, "structure": {"cell": {"a": 6.587, "b": 4.038, "c": 6.946, "beta": 110.6}, "sites": [["Li", "1a", 0, 0, 0], ["Li", "1f", 0, 0.5, 0.5], ["Np", "1e", 0.5, 0.5, 0], ["Pu", "1g", 0.5, 0, 0.5], ["S", "2m", 0.2465, 0, 0.7484], ["S", "2n", 0.2472, 0.5, 0.2492]], "relaxed_in": "r²SCAN", "starting_structure": "a calculated one from the Alexandria database"}, "ground_state": {"method": "r²SCAN", "program": "our DFT code", "energy_above_hull_meV_per_atom": 17, "magnetic_order": "ferromagnetic", "kind_of_order_is_decided_in_this_method": false}, "notes_on_the_results": {"notes": ["The remaining notes are on the crystal's structure and ground state.", "The magnetic order is undecided, since the states that were compared may fill their orbitals differently.", "The gap depends on the magnetic order: on the k-points of the final runs in r²SCAN, an order with opposed spins at +12.8 meV per Np or Pu atom has a gap about 0.5 eV wider than the given order's.", "An earlier run with moments ended about 29 meV per atom below the ground state that is given, in a state of the electrons that the final runs didn't find again. So the crystal's energy is probably too high by about that, and the differences between its magnetic orders are in doubt."]}, "run_times": {"this_property": ["Our DFT code, r²SCAN single point with Bader charges (8 atoms, 240 k-points, spin-polarised): 3.4 min on 16 vCPUs (Intel Xeon)."]}}